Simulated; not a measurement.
{"formula": "Y8Bi3SbTe4", "space_group": "R-3m", "property": "optical response and colour of a metal", "method": {"name": "r²SCAN+rVV10", "program": "dft", "known_error": "In our tests on 21 metals, its reflectance near 633 nm missed the measured one by 4 percentage points in the median, but by 19 to 28 in copper, TiN and AuAl₂, and in an earlier test by 38 in VN."}, "notes": ["The spectrum is that of independent particles, without local fields or spin–orbit coupling. The free electrons' damping isn't calculated, but taken as 0.1 eV. The transitions between bands are smeared by 0.1 eV, and their lifetimes, which would smooth peaks and dips, are left out.", "A reflectance is a flat surface's at normal incidence, and the colour is that of its mirror reflection in daylight. They and ε are means over polarisations. The film is free-standing and has that mean ε, and the sunlight is AM1.5G. The sphere is far smaller than the wavelength, and a value for a range is a mean over photon energy.", "The lowest plasmon is taken as the first energy at which ε₁ rises through zero with an ε₂ under 2, or under 5 if that zero is sharp. The strongest peak of energy loss can lie far higher."], "values": {"unscreened_plasma_energy_of_free_electrons_eV": 4.25, "polarisation_of_plasmon_and_onset": "none, as they are those of the mean ε", "lowest_plasmon_eV": 1.28, "interband_onset_eV": null, "width_of_clear_window_above_plasmon_eV": 0.0, "reflectance_percent": {"450 nm": 34, "550 nm": 32, "633 nm": 28, "650 nm": 27}, "permittivity_at_633_nm": {"ε1": 7.9, "ε2": 5.5}, "interband_ε2": {"0.5 eV": 2.5, "0.75 eV": 1.0, "1 eV": 0.59, "1.25 eV": 1.0, "1.5 eV": 2.7, "2 eV": 5.6, "3 eV": 9.3, "5 eV": 9.8}, "colour_CIELAB": {"L*": 63, "a*": -2, "b*": -4, "C*": 4}, "sunlight_absorbed_by_an_opaque_piece_percent": 59, "daylight_through_a_10_nm_film_percent": 48, "width_of_hyperbolic_range_eV": 0.0, "absorption_of_a_small_sphere_in_water_um2_per_um3": {"400 to 700 nm": 11, "700 to 1350 nm": 16}, "mean_interband_ε2_from_800_to_2500_nm": 1.3}, "structure": {"cell": {"a": 8.786, "c": 21.431}, "sites": [["Y", "6c", 0, 0, 0.249], ["Y", "18h", 0.1647, 0.8353, 0.5813], ["Bi", "9d", 0.5, 0, 0.5], ["Sb", "3b", 0, 0, 0.5], ["Te", "3a", 0, 0, 0], ["Te", "9e", 0.5, 0, 0]], "relaxed_in": "r²SCAN+rVV10", "starting_structure": "a calculated one from the Alexandria database"}, "ground_state": {"method": "r²SCAN+rVV10", "program": "dft", "energy_above_hull_meV_per_atom": 6, "magnetic_order": "none"}, "notes_on_the_results": {"notes": ["The free electrons' plasma energy is 4.25 eV (4.2 across c and 4.3 along c). With the transitions between bands, the lowest plasmon lies at 1.28 eV, where the mean ε₁ rises through zero and ε₂, with the free electrons' part, is 2.1. With such a loss a zero counts only if its width is under a fifth of its energy, and this one's width is 0.17 eV, which depends on the assumed damping. By axis, the lowest plasmons are: 1.27 eV across c and 1.30 eV along c.", "Up to 8 eV, the mean ε₂ of the transitions between bands has a local peak of 10 at 4.4 eV. It is already over 1 at 0.3 eV, the lowest energy that is looked at, so no onset is given. But it falls under 1 higher up. Counting only energies below 5 eV, it stays there longest from 0.76 eV, and that stretch ends at 1.24 eV. It is over 1 at the plasmon, so no clear window, in which it would stay under 1, opens there.", "Between 0.5 and 5 eV, a small sphere of it in water absorbs with its most prominent peak at 1.16 eV, where its cross-section for each volume is 67 μm² per μm³ and ε is −3.9 + 1.7i for the polarisation that absorbs most. The sphere's plasmon needs ε₁ near −3.5 and a small ε₂.", "From 5.29 eV to 5.88 eV, ε₁ is negative for one polarisation and positive for another, and that is the widest of several such stretches. But to count as hyperbolic it has to be larger in size than ε₂ in both, and no such range is 0.05 eV wide. Within that stretch it comes nearest at 5.67 eV, where ε is −0.91 + 8.3i across c and 0.88 + 8.0i along c."]}, "run_times": {"this_property": ["r²SCAN+rVV10 single point with independent-particle optics (16 atoms, 5×5×5 k-mesh, 277 bands, k·p interpolation between the k-points): 66 s on 16 vCPUs (AMD EPYC)."]}}